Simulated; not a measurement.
{"formula": "CuAl2", "space_group": "I4/mcm", "property": "the elastic constants, and the bulk, shear and Young's moduli, in HSE06+D3", "method": {"name": "small strains in HSE06, starting from the crystal as relaxed in HSE06+D3", "program": "dft", "run_in": "HSE06+D3", "in_general": "The crystal is relaxed in HSE06, with D3 dispersion if its ground state is in HSE06+D3 or has layers, chains or molecules, and strained slightly along each independent direction, in its magnetic order. Each cell's atoms are relaxed on a coarse k-mesh, and r²SCAN's change of stress on a fine one corrects for that, except in magnetic, correlated or nearly gapless insulators. The moduli are Hill's means at 0 K. The DFT code relaxes the crystal and each strained cell's atoms, and gives the stresses. Our own scripts combine them and fit the constants.", "caveats": ["Those differ slightly, which adds to the error of any difference between the runs, and can by itself fail a check."]}, "caution": "Some of these results are doubtful; see the notes after them.", "values": {"bulk_modulus_in_HSE06+D3_in_GPa": 116, "shear_modulus_in_HSE06+D3_in_GPa": null, "Young's_modulus_in_HSE06+D3_in_GPa": null}, "structure": {"cell": {"a": 5.898, "c": 4.819}, "sites": [["Cu", "4a", 0, 0, 0.25], ["Al", "8h", 0.159, 0.659, 0]], "relaxed_in": "HSE06+D3", "starting_structure": "a measured one from the Crystallography Open Database"}, "notes_on_the_results": {"notes": ["There are no reliable elastic constants in HSE06+D3. The stiffness against some strain depends too strongly on the k-mesh. With 216 k-points on the coarse mesh in place of 125, the bulk and shear moduli are 117 and 39.5 GPa, and single strains' stiffnesses move by up to 155%.", "A linear fit to the stresses all the same gives, in GPa, C₁₁ = 186, C₁₂ = 98.5, C₁₃ = 79.9, C₃₃ = 163, C₄₄ = 10.1, C₆₆ = 41.3 (atoms relaxed under strains of about 2%, x along a and y in the plane of a and b). Hill's mean of those gives a bulk modulus of 116 GPa and a shear modulus of 24.8 GPa. These numbers may be far off, and don't count as results.", "Of them, the bulk modulus does hold on both meshes."], "on_the_method": {"caveats": ["There are no reliable elastic constants in HSE06+D3. The stiffness against some strain depends too strongly on the k-mesh. With 216 k-points on the coarse mesh in place of 125, the bulk and shear moduli are 117 and 39.5 GPa, and single strains' stiffnesses move by up to 155%."]}}, "run_times": {"this_calculation": ["r²SCAN+rVV10 relaxation in a fixed cell for the elastic constants, 5 runs (6 atoms, 14×14×14 k-mesh): from 9 s (3 steps) to 1.9 min (4 steps) on 16 vCPUs, summing to 3.6 min.", "HSE06+D3 relaxation in a fixed cell for the elastic constants, 4 runs (6 atoms, 5×5×5 k-mesh, 4 steps): 54 s to 2.9 min each on 16 vCPUs, summing to 7.9 min.", "r²SCAN+rVV10 single point for the elastic constants, 8 runs (6 atoms): from 4 s (5×5×5 k-mesh) to 5 s (6×6×6 k-mesh) on 4 vCPUs, summing to 35 s.", "r²SCAN+rVV10 single point for the elastic constants, 4 runs (6 atoms, 14×14×14 k-mesh): 7 to 20 s each on 16 vCPUs, summing to 48 s.", "HSE06+D3 single point for the elastic constants, 4 runs (6 atoms, 6×6×6 k-mesh): 18 to 39 s each on 16 vCPUs, summing to 1.8 min.", "Together these used 3.8 vCPU-hours."]}}